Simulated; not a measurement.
{"property": "core-level binding energies and their shifts (XPS)", "surface": "hydroxylated hexagonal La₂O₃(0001), with 10.0 OH per nm²", "species": "HF (hydrogen fluoride), after a reaction on the surface. It is split into F (bonded to the surface's La) and H (bonded to the surface's O). Within the adsorbate 1 F–H bond opened.", "structure_from": "r²SCAN+rVV10 in our DFT code relaxed it, after a search with a learned potential. That search was for the whole adsorbate and met this product on the way, so other products may lie lower, and the barrier to it wasn't calculated. In that functional it lies at -1.75 eV from the clean slab and the free adsorbate.", "series": ["Core levels of the products of the adsorption of the hydrides of C, N, O and F on hydroxylated hexagonal La₂O₃(0001), with 10.0 OH per nm², changing the element", "Core levels of the products of the adsorption of the hydrogen halides on hydroxylated hexagonal La₂O₃(0001), with 10.0 OH per nm², changing the halogen", "Core levels of the products of the adsorption of fluorinating gases on hydroxylated hexagonal La₂O₃(0001), with 10.0 OH per nm², changing the gas", "Core levels of the products of the adsorption of HF on hydroxylated crystalline oxides, changing the oxide", "Core levels of the products of the adsorption of HF on hexagonal La₂O₃(0001), changing how the surface is ended"], "slab": "The slab was cut from the bulk crystal, with 2 layers of five planes, of which the lowest is held. Water was split on it, at places that were sought with the learned potential PET-MAD and ranked in r²SCAN+rVV10. Its top layer is an oxyhydroxide, with one OH in twelve buried. Its back is bare and relaxed. Here its cell has 60 O, 36 La, 13 H and F in all, on 1.20 nm², which makes 0.83 of the added species per nm². The ending has many forms. This is the lowest that a search found in this cell, and an adsorbate may bring about a lower one. The clean face is metastable, as a rearranged form of a slab of 108 atoms lies about 0.2 eV lower in r²SCAN+rVV10.", "definition": "A binding energy is the energy that takes one electron out of that atom's core shell, with the other electrons relaxed and the nuclei held, as in the main line of an X-ray photoelectron spectrum (XPS). It counts from the clean face's vacuum level, with the substrate's own lines held where they are on the clean face, as spectra are aligned in practice. A measured spectrum counts from the sample's Fermi level, and so lies several eV lower, so it's the distances between the lines here, the substrate's included, that compare with one. A shift is this line less the other, so that a positive one is a higher binding energy. Its initial-state part is the change in the depth of the shell's Kohn–Sham level without a hole, and its final-state part is the rest, which is negative where the hole is better screened. Satellites, multiplets and vibrations are left out.", "method": "Plane-wave PAW DFT in VASP 6.6.1, in r²SCAN, HSE06 and PBEsol, all on that one structure, with a cutoff of 450 eV, real-space projectors, Gaussian smearing of 0.05 eV, the Γ point, and the Coulomb kernel cut off across the vacuum. The PAW files are O, La, H and F. Each energy is the difference of two self-consistent total energies, with and without the hole (ΔSCF). The hole is spherical and has no spin, and the rest of the core is frozen. The runs have no spin. The electron leaves the slab. Our own classical correction turns the thin slab, with a hole in every cell, into a thick solid with one hole. It treats the hole as a charge in a layered dielectric (after Komsa and Pasquarello, Phys. Rev. Lett. 110, 095505, 2013), whose permittivity is the slab's own answer to a field in r²SCAN. With a hole the bands' fillings are held, with few or no empty bands, so VASP's warnings of too few bands and of their order are expected. The energy is minimised until a step gains under 3 meV, or for at most 16 steps (twice, if those still gain over 30), in PBEsol from the ground state's orbitals, and then in each other functional from the last one's. That aims at the state which grows out of the ground state, though where the hole pulls an empty level down, electrons can drift into it. Charges are Bader's, from critic2, and count the hole's own. They're only a rough guide to a shift, since a hole makes its atom's basin swell, and the border between two atoms of one element moves easily. So a species' gain of Bader electrons overstates what the hole draws from the slab, most of all where its atom is bonded to the surface. A bond here is a distance within about 0.4 Å of the sum of two covalent radii.", "scale": "The calculation gives only differences, so each functional is made to match one measured line of each element, which no shift depends on: F 1s at 694.31 eV in HF gas (as given by Beach, 1985); O 1s at 539.9 eV in H2O gas (as given by Ozaki et al., 2016).", "known_errors": "Our lab check was on OH, water and small molecules on oxides, half of them on TiO₂. r²SCAN missed 14 measured shifts between two lines of one element in one sample by 0.30 eV on average, or 11% of their mean size (HSE06 by 0.31 eV and PBEsol by 0.29 eV), and by 1.1 at most, and had the right sign in 14 of the 14 of 0.2 eV or more. It missed 4 distances between lines of unlike elements by 0.34 eV on average, or 0.16% (HSE06 by 0.26 eV and PBEsol by 0.53 eV), and by 0.5 at most. That met our own marks. It had no case like this one, with such a species on this sort of substrate, so these values' errors may be larger. On the molecules by which we chose the PAW files, r²SCAN's shifts differed on average from those of all-electron PySCF, whose whole core relaxes, by 0.03 eV for F (3%; 8 molecules; 0.01 eV in the final-state part alone) and 0.03 eV for O (2%; 8 molecules; 0.05 eV in the final-state part alone). In tests on a few insulators and semiconductors, a line moved by 0.03 eV on average and 0.16 at most with the holes twice as far apart, at the same coverage (21 holes, in PBEsol); by 0.03 eV on average and 0.10 at most with a thicker slab (9 holes, in PBEsol); by 0.01 eV on average and 0.08 at most with a finer k-mesh (15 holes, in PBEsol); by 0.03 eV on average and 0.13 at most with a cutoff of 600 eV and exact projectors (9 holes, in r²SCAN). Between our thin slabs of one compound, the distance of the substrate's own lines from each other varies by up to about 0.4 eV (0.7 in SrTiO₃). No shift of a surface species from a free molecule was checked against measurements, and such a one also has the error of the face's vacuum level. The lines are for this coverage, and include the field of the species in the other cells. In three PBEsol tests outside metals, a quarter of the coverage moved a line by 0.14 to 0.37 eV, or 14 to 27% of the species' change to the vacuum level. A line also depends on its structure: bonds 0.02 Å shorter moved one molecule's Hf 4f by 0.22 eV.", "not_calculated": "La's line, which charge transfer splits in two.", "substrate": {"about": "Its own lines are of a hole on one atom near the clean slab's middle, which is only 6 Å under its outermost atoms, moved by their initial-state shifts to the mean of that element's atoms there.", "doubt": "The energy of the hole in O was slow to settle, so such a line, and the shifts from it, are less sure.", "binding_energy_eV": {"O 1s": {"r²SCAN": 532.08, "HSE06": 532.0, "PBEsol": 532.34}}, "standard_deviation_of_those_atoms'_levels_in_r²SCAN_eV": {"O": 0.11}, "electronic_permittivity_in_the_slab's_middle_in_r²SCAN": 4.2, "change_of_the_vacuum_level_from_the_clean_face's_in_r²SCAN_eV": 0.39}, "lines": [{"line": "F 1s", "atom": "F1", "which_is": "F, bonded to La of the surface", "atoms_like_it_with_itself": 1, "bond_lengths_ang": {"surface La": [2.48]}, "hydrogen_bonds": ["accepted from O, 1.92 Å from the H", "accepted from O, 1.57 Å from the H", "accepted from O, 2.09 Å from the H"], "height_over_the_clean_face's_outermost_heavy_atom_ang": 0.7, "doubt": "Its energy was slow to settle, as La₂O₃'s is without a hole too, and so is a little less sure.", "binding_energy_eV": {"r²SCAN": 687.21, "HSE06": 687.11, "PBEsol": 687.32}, "shifts": [{"from": "free HF's F bonded to H", "eV": {"r²SCAN": -7.1, "HSE06": -7.2, "PBEsol": -6.99}, "initial-state_part_in_r²SCAN_eV": -3.5, "final-state_part_in_r²SCAN_eV": -3.6}], "in_r²SCAN": {"bader_charge_without_and_with_the_hole_e": [-0.82, -0.03], "species'_gain_of_bader_electrons_with_the_hole": 0.2, "correction_for_the_hole's_images_already_included_eV": 3.08}}, {"line": "O 1s", "atom": "O2", "which_is": "surface O bonded to 2 H and 2 La", "atoms_like_it_with_itself": 1, "bond_lengths_ang": {"H": [1.0, 1.0], "La": [2.59, 2.82]}, "hydrogen_bonds": ["donated to O, 1.65 Å from the H", "donated to F, 1.57 Å from the H"], "height_over_the_clean_face's_outermost_heavy_atom_ang": 0.1, "doubt": "Its energy was slow to settle, as La₂O₃'s is without a hole too, and so is a little less sure.", "binding_energy_eV": {"r²SCAN": 536.28, "HSE06": 536.25, "PBEsol": 536.18}, "shifts": [{"from": "the substrate's own line", "eV": {"r²SCAN": 4.19, "HSE06": 4.25, "PBEsol": 3.84}, "initial-state_part_in_r²SCAN_eV": 2.25, "final-state_part_in_r²SCAN_eV": 1.94}], "in_r²SCAN": {"bader_charge_without_and_with_the_hole_e": [-1.42, -0.87], "correction_for_the_hole's_images_already_included_eV": 3.0}}], "agreement_of_the_functionals": {"shifts_whose_sign_they_agree_on": 2, "shifts_whose_sign_they_disagree_on": 0, "their_mean_span": "0.31 eV, or 5% of the shifts' mean size"}, "clean_face's_top_atoms'_binding_energies_in_r²SCAN_eV": ["O bonded to H and 2 La, 0.0 Å deep: 534.17", "O bonded to H and 3 La, 0.3 Å deep: 534.66", "O bonded to 4 La, 2.4 Å deep: 532.16", "O bonded to 6 La, 3.3 Å deep: 531.82", "O bonded to 5 La, 3.2 Å deep: 531.90"], "structure": {"about": "In Å, with z along the outward normal. The atoms with lines are numbered, and the rest of the species and the slab's nearest atoms follow.", "cell_ang": [[11.786, 0.0, 0.0], [-5.893, 10.207, 0.0], [0.0, 0.0, 23.0]], "atoms": ["F1 0.00 0.00 0.00", "O2 -1.79 -1.68 -0.61", "H -2.73 -1.67 -0.28", "H -1.18 -1.02 -0.17", "H -1.42 1.07 -0.71", "H 0.53 2.01 -0.15", "H 0.85 -1.88 -0.65", "La 0.55 0.25 -2.41", "O -4.33 -1.68 -0.71", "La -1.12 -3.44 -2.39", "O -1.75 1.27 -1.60", "O 0.96 -2.06 -1.60", "O 0.70 2.55 -0.93", "La -3.25 -0.37 -2.64", "H -3.20 -4.15 -0.11", "O -3.16 -4.50 -1.01", "O -3.18 -2.71 -3.27", "H -5.02 -1.25 -0.21", "O -1.02 -0.92 -3.85"]}, "run_times": ["the ground state of a slab in VASP, in PBEsol and then r²SCAN and then HSE06, with its answer to a field (110 atoms): 4,940 s on 16 vCPUs (AMD EPYC).", "a core hole of a slab in VASP, in PBEsol and then r²SCAN and then HSE06, 2 runs (110 atoms): 2,014 to 2,196 s each on 16 vCPUs (AMD EPYC, Intel Xeon)."]}